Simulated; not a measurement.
{"formula": "Y2CoAl", "space_group": "P4/mmm", "property": "orbital make-up of the electronic states", "method": {"name": "r²SCAN, with Löwdin's projections of the states", "program": "our DFT code", "known_error": "In our tests on 61 crystals, our DFT code and VASP agreed within 0.05 eV on a centre and 1 point on a share nine times in ten, but another choice of orbitals often changes a share by 10 to 60% of itself, and typically moves a centre by 0.1 eV, or by 0.3 for an early metal's d and 0.7 for a metal's p."}, "notes": ["Our DFT code projects the states on free atoms' orbitals, made orthogonal by Löwdin's method, and our own script averages over energy, so counts and shares are approximate.", "A shell's centre is the mean energy of the middle 80% of its filled states, over all its element's atoms, and its marks are the means around their 10% and 90% points. Its count includes its share of the bonds, so a formally empty shell has one too.", "Energies are from the Fermi level, and states are counted down to −12 eV, or −17 for Y 4d and Al 3p. A shell may have gaps between its marks, so its centre is a mean and needn't be a level. Weight in a distant band can pull a mark far out, and the centre too.", "Densities of states are of both spins, and are converged to about 5%, except beside narrow peaks and in dips. Those at the Fermi level are averaged over about 0.1 eV, so beside a steep edge they take in its tail.", "The rest of the states lies in shells that aren't named, such as most elements' outer s, or in no orbital, as between the atoms. Most metals' empty p shells aren't projected on, so their neighbours' counts and shares take in part of that weight.", "The d shell of Y is wide enough to take in part of the neighbours' states, so its weight in the filled states and at the Fermi level can be too high.", "The remaining notes are on the crystal's structure and ground state.", "r²SCAN puts the magnetic metals Cr, Fe and Co too low in energy beside many of their compounds, so one that has been made can seem unstable, most of all where that element is among its competing phases.", "r²SCAN can give a metal moments that are too large, or that the real one lacks, and can choose the wrong order."], "structure": {"cell": {"a": 3.485, "c": 7.167}, "sites": [["Y", "2g", 0, 0, 0.2297], ["Co", "1c", 0.5, 0.5, 0], ["Al", "1d", 0.5, 0.5, 0.5]], "relaxed_in": "r²SCAN", "starting_structure": "a calculated one from the Alexandria database"}, "values": {"filled_shells": {"Y 4d": {"electrons_per_atom": 2.2, "centre_eV": -1.82, "lower_mark_eV": -4.1, "upper_mark_eV": -0.4}, "Co 3d": {"electrons_per_atom": 7.8, "centre_eV": -1.96, "lower_mark_eV": -3.1, "upper_mark_eV": -1.0}, "Al 3p": {"electrons_per_atom": 2.3, "centre_eV": -1.88, "lower_mark_eV": -4.6, "upper_mark_eV": -0.5}}, "states_at_the_fermi_level_per_eV_per_atom": 0.38, "mean_states_per_eV_per_atom_in_ranges_from_the_fermi_level": {"−1.5 to 0 eV": 1.04, "−0.3 to 0 eV": 0.43, "0 to 0.3 eV": 0.41, "0 to 1.5 eV": 0.51}, "shares_at_the_fermi_level_percent": {"Y 4d": 57, "Al 3p": 18, "Co 3d": 10, "the rest": 15}, "states_at_the_fermi_level_per_eV_per_atom_of_its_element": {"Y 4d": 0.43, "Co 3d": 0.15, "Al 3p": 0.28}}, "ground_state": {"method": "r²SCAN", "program": "our DFT code", "energy_above_hull_meV_per_atom": 3, "magnetic_order": "antiferromagnetic"}, "notes_on_the_results": {"notes": ["Within 1.5 eV of the Fermi level the density of states, per eV and atom and averaged over about 0.1 eV, is highest (2.06) at −1.25 eV. It stays above half of that from −1.63 to −0.93 eV, which reaches beyond those 1.5 eV. Within 1.5 eV of the Fermi level it is lowest (0.35) at +0.80 eV."]}, "run_times": {"this_property": ["Our DFT code, r²SCAN single point with density of states (8 atoms, 300 k-points, 1,805-point k-mesh for the density of states, spin-polarised): 16 s on 16 vCPUs (AMD EPYC)."]}}